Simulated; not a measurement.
{"material": "Pm-3m Ni₃Ge(100) on Fm-3m Ir(100)", "family": "joints between two conductors", "design": {"substrate": "Ir", "film": "Ni3Ge", "fit": 1}, "method": "One abrupt interface between two stoichiometric slabs in vacuum, at 0 K, with the film strained to the substrate. Each crystal was relaxed beforehand in r²SCAN+rVV10 in VASP. The learned potential PET-MAD ranked its faces and endings, and with D3 chose the arrangement, and but for a ferromagnet set the film's thinning and inner displacements and each slab's far face, which DFT holds as they are. r²SCAN+rVV10 in our DFT code (PAW, 480 eV, dipole correction) relaxed up to 6 Å on each side of the interface, and the same atoms of each slab alone, for up to three pairs of endings. The values are those of the pair with the highest work of separation less what its two cuts cost in the potential.", "check_against_measurements": {"summary": "The works were compared with published values for 30 pairs. The 6 pairs of solid elements, whose values rest on estimated surface energies, were 0.27 J/m² off (root mean square), but the 24 of a metal on a carbide, nitride or boride, mostly measured as liquid drops and then raised by 28% (the median by which the solid metals' calculated surface energies exceed their liquids' measured surface tensions), were 1.3 J/m² too high on average, and their differences hardly beat predicting none (1.15 against 1.26 J/m²). The work functions of 41 faces, nearly all of elements, were 0.31 eV off, and 0.11 eV too low on average. Works between other compounds, and the distance, are unchecked. About a fifth of the library was added after this comparison: most of its magnets, ordered alloys and semimetals, every crystal of over 24 atoms, and those with Pr, Nd or a noble gas.", "properties": {"work of separation": {"bar": "missed, with an error in a change of 1.18 J/m², against a bar of 0.45 and 1.44 for predicting no change", "least_change_taken_as_resolved": "1.45 J/m²"}, "contact potential": {"bar": "missed, with an error in a change of 0.41 eV, against a bar of 0.30 and 0.82 for predicting no change", "least_change_taken_as_resolved": "0.45 eV"}}}, "known_limit": "Where a line on other endings gives only their values, their warnings weren't printed. Such an ending may have a field, charge in its bands, next to no gap or rearranged atoms, as about half of those in a test of junctions did.", "warnings": ["Nothing tests whether the two crystals would react, or whether this interface could be grown. Other faces, endings or oxygen contents can give very different values."], "substrate": {"formula": "Ir", "space_group": "Fm-3m", "lattice_lengths_A": [3.833, 3.833, 3.833], "face": "(100)", "cells_in_the_ending": 1, "outer_planes_before_relaxing": "Ir, Ir at 1.9 Å", "bare_work_function_eV": 5.71}, "film": {"formula": "Ni3Ge", "space_group": "Pm-3m", "lattice_lengths_A": [3.523, 3.523, 3.523], "face": "(100)", "cells_in_the_ending": 1, "outer_planes_before_relaxing": "Ni₂, NiGe at 1.8 Å", "bare_work_function_eV": 5.18}, "fit": "5 cells of Ni₃Ge(100) on 8 of Ir(100), with [02-1] along [001], in 58.8 Å² and 136 atoms; the film is strained by −2.7% and −2.7% in the plane and +2.6% along its normal", "values": {"work_of_separation_J_per_m2": 5.57, "shortest_distance_across_A": 2.37, "contact_potential_eV": -0.53}, "standard_errors": {}, "definitions": {"work_of_separation_J_per_m2": "The energy to part the interface into two relaxed slabs, with the film still strained.", "shortest_distance_across_A": "The shortest distance between an atom of the substrate and one of the film.", "contact_potential_eV": "The film's work function less the substrate's, on the bare faces that join."}, "search": ["the learned potential PET-MAD, with D3's dispersion, relaxed 32 placings of 2 pairs of endings, and has a work of separation of 5.54 J/m² for this one", "Ni₃Ge ends, before relaxing and in one cell of its face, in Ni₂, NiGe at 1.8 Å"], "other_endings": ["in the same DFT with Ni₃Ge ending in NiGe, Ni₂ at 1.8 Å, which ranks 1.05 J/m² behind: contact potential −1.07 eV and work of separation 4.54 J/m²"], "bonding": "shortest distance across 2.37 Å (Ni–Ir, the film's atom first); contacts within 1.17 times their covalent radii and 0.7 Å of both atoms' shortest: Ni–Ir 40.8 per nm² at 2.37–2.82 Å", "structure": {"cell_A": [[5.42, 5.42, 0.0], [-5.42, 5.42, 0.0], [0.0, 0.0, 40.32]], "symbols": "Ir Ir Ir Ir Ir Ir Ir Ir Ir Ir Ir Ir Ir Ir Ir Ir Ir Ir Ir Ir Ir Ir Ir Ir Ir Ir Ir Ir Ir Ir Ir Ir Ir Ir Ir Ir Ir Ir Ir Ir Ir Ir Ir Ir Ir Ir Ir Ir Ir Ir Ir Ir Ir Ir Ir Ir Ni Ge Ni Ni Ni Ge Ni Ni Ni Ge Ni Ni Ni Ge Ni Ni Ni Ge Ni Ni Ni Ge Ni Ni Ni Ge Ni Ni Ni Ge Ni Ni Ni Ge Ni Ni Ni Ge Ni Ni Ni Ge Ni Ni Ni Ge Ni Ni Ni Ge Ni Ni Ni Ge Ni Ni Ni Ge Ni Ni Ni Ge Ni Ni Ni Ge Ni Ni Ni Ge Ni Ni Ni Ge Ni Ni Ni Ge Ni Ni", "substrate_atoms": 56, "positions_from_the_learned_potential_A": [[2.72, 8.12, 7.13], [-1.35, 4.06, 8.96], [2.71, 8.13, 10.89], [-1.36, 4.07, 12.82], [-2.69, 2.73, 14.73], [-1.35, 4.07, 16.65], [2.65, 8.06, 18.53], [-2.7, 5.41, 7.13], [-1.35, 6.77, 8.96], [-2.71, 5.42, 10.89], [-1.36, 6.78, 12.82], [-2.73, 5.44, 14.73], [-1.36, 6.78, 16.66], [-2.64, 5.36, 18.53], [0.01, 10.83, 7.13], [-4.06, 6.77, 8.96], [0.0, 10.84, 10.89], [1.36, 1.36, 12.82], [5.4, 5.4, 14.73], [1.35, 1.36, 16.65], [0.07, 0.08, 18.53], [0.01, 2.7, 7.13], [1.36, 4.06, 8.96], [0.0, 2.71, 10.89], [1.36, 4.07, 12.82], [0.02, 2.7, 14.73], [1.36, 4.07, 16.7], [-0.09, 2.78, 18.56], [0.01, 5.41, 7.13], [1.36, 6.77, 8.96], [0.0, 5.42, 10.89], [1.36, 6.78, 12.82], [-0.01, 5.4, 14.74], [1.36, 6.78, 16.65], [0.07, 5.51, 18.56], [0.01, 8.12, 7.13], [1.36, 9.48, 8.96], [0.0, 8.13, 10.89], [1.36, 9.49, 12.82], [0.02, 8.12, 14.73], [-4.06, 4.07, 16.69], [-0.07, 8.2, 18.53], [-2.7, 8.12, 7.13], [-1.35, 9.48, 8.96], [-2.71, 8.13, 10.89], [4.07, 4.07, 12.82], [2.72, 2.73, 14.73], [4.06, 4.06, 16.65], [-2.78, 8.05, 18.56], [2.72, 5.41, 7.13], [4.07, 6.77, 8.96], [2.71, 5.42, 10.89], [4.07, 6.78, 12.82], [2.69, 5.44, 14.74], [-1.36, 1.36, 16.66], [2.8, 5.35, 18.56], [-4.06, 4.07, 33.19], [0.27, 0.82, 33.18], [-3.52, 5.7, 31.41], [-0.27, 10.03, 31.41], [-4.07, 4.07, 29.61], [0.27, 0.82, 29.59], [-3.52, 5.7, 27.81], [-0.27, 10.03, 27.81], [-4.07, 4.07, 26.0], [0.27, 0.82, 26.0], [-3.53, 5.7, 24.2], [-0.27, 10.03, 24.2], [-4.07, 4.07, 22.44], [0.25, 0.82, 22.39], [-3.62, 5.71, 20.66], [-0.29, 9.94, 20.66], [-0.81, 2.99, 33.19], [-1.9, 5.15, 33.18], [-0.27, 4.61, 31.41], [-2.44, 3.53, 31.41], [-0.82, 2.99, 29.61], [-1.9, 5.15, 29.59], [-0.27, 4.61, 27.81], [-2.44, 3.53, 27.81], [-0.81, 2.98, 26.0], [-1.9, 5.15, 26.0], [-0.27, 4.6, 24.19], [-2.44, 3.53, 24.2], [-0.83, 2.93, 22.41], [-1.89, 5.18, 22.39], [-0.28, 4.5, 20.67], [-2.42, 3.63, 20.66], [0.27, 6.24, 33.19], [-0.81, 8.41, 33.18], [0.81, 7.86, 31.41], [-1.36, 6.78, 31.41], [0.27, 6.24, 29.61], [-0.81, 8.41, 29.59], [0.81, 7.86, 27.81], [-1.36, 6.78, 27.81], [0.27, 6.24, 26.0], [-0.81, 8.41, 26.0], [0.81, 7.86, 24.2], [-1.36, 6.78, 24.23], [0.21, 6.25, 22.41], [-0.82, 8.39, 22.39], [0.91, 7.85, 20.67], [-1.36, 6.78, 20.35], [3.52, 5.15, 33.19], [2.44, 7.32, 33.18], [-1.36, 1.36, 31.41], [1.9, 5.7, 31.41], [3.52, 5.15, 29.61], [2.44, 7.32, 29.59], [-1.36, 1.36, 27.81], [1.9, 5.7, 27.81], [3.52, 5.15, 26.0], [2.44, 7.32, 26.0], [-1.36, 1.36, 24.22], [1.89, 5.7, 24.19], [3.53, 5.21, 22.41], [2.46, 7.32, 22.39], [-1.35, 1.36, 20.35], [1.79, 5.71, 20.67], [-2.98, 7.32, 33.19], [1.36, 4.07, 33.18], [2.98, 3.53, 31.41], [0.81, 2.44, 31.41], [-2.98, 7.32, 29.61], [1.35, 4.07, 29.59], [2.98, 3.53, 27.81], [0.81, 2.44, 27.81], [-2.98, 7.32, 26.0], [1.35, 4.07, 26.0], [2.98, 3.54, 24.2], [0.82, 2.44, 24.19], [-2.92, 7.31, 22.41], [1.36, 4.07, 22.41], [2.99, 3.64, 20.67], [0.92, 2.44, 20.67]], "relaxed_positions_A": [[2.72, 8.12, 7.13], [-1.35, 4.06, 8.96], [2.71, 8.13, 10.89], [-1.36, 4.07, 12.82], [-2.7, 2.72, 14.72], [-1.35, 4.07, 16.66], [2.67, 8.1, 18.49], [-2.7, 5.41, 7.13], [-1.35, 6.77, 8.96], [-2.71, 5.42, 10.89], [-1.36, 6.78, 12.82], [-2.72, 5.43, 14.72], [-1.36, 6.78, 16.66], [-2.68, 5.38, 18.49], [0.01, 10.83, 7.13], [-4.06, 6.77, 8.96], [0.0, 10.84, 10.89], [1.36, 1.36, 12.82], [5.41, 5.41, 14.72], [1.35, 1.36, 16.66], [0.04, 0.03, 18.49], [0.01, 2.7, 7.13], [1.36, 4.06, 8.96], [0.0, 2.71, 10.89], [1.36, 4.07, 12.82], [0.01, 2.7, 14.71], [1.36, 4.07, 16.68], [-0.05, 2.75, 18.53], [0.01, 5.41, 7.13], [1.36, 6.77, 8.96], [0.0, 5.42, 10.89], [1.36, 6.78, 12.82], [-0.01, 5.41, 14.71], [1.36, 6.77, 16.66], [0.04, 5.47, 18.53], [0.01, 8.12, 7.13], [1.36, 9.48, 8.96], [0.0, 8.13, 10.89], [1.36, 9.49, 12.82], [0.01, 8.12, 14.72], [-4.06, 4.07, 16.67], [-0.03, 8.17, 18.49], [-2.7, 8.12, 7.13], [-1.35, 9.48, 8.96], [-2.71, 8.13, 10.89], [4.07, 4.07, 12.82], [2.72, 2.72, 14.71], [4.06, 4.06, 16.66], [-2.75, 8.08, 18.53], [2.72, 5.41, 7.13], [4.07, 6.77, 8.96], [2.71, 5.42, 10.89], [4.07, 6.78, 12.82], [2.7, 5.43, 14.71], [-1.36, 1.36, 16.66], [2.76, 5.38, 18.53], [-4.07, 4.07, 33.23], [0.27, 0.82, 33.23], [-3.52, 5.7, 31.46], [-0.27, 10.03, 31.46], [-4.07, 4.07, 29.65], [0.27, 0.82, 29.64], [-3.52, 5.7, 27.85], [-0.27, 10.03, 27.85], [-4.07, 4.07, 26.05], [0.27, 0.82, 26.05], [-3.53, 5.7, 24.23], [-0.27, 10.03, 24.23], [-4.07, 4.07, 22.45], [0.25, 0.82, 22.41], [-3.6, 5.72, 20.65], [-0.3, 9.96, 20.65], [-0.81, 2.99, 33.23], [-1.9, 5.15, 33.23], [-0.27, 4.61, 31.46], [-2.44, 3.53, 31.46], [-0.82, 2.99, 29.65], [-1.9, 5.15, 29.64], [-0.27, 4.61, 27.85], [-2.44, 3.53, 27.85], [-0.81, 2.99, 26.05], [-1.9, 5.15, 26.05], [-0.28, 4.6, 24.22], [-2.44, 3.53, 24.23], [-0.83, 2.93, 22.43], [-1.9, 5.17, 22.41], [-0.29, 4.52, 20.68], [-2.41, 3.6, 20.65], [0.27, 6.24, 33.23], [-0.81, 8.41, 33.23], [0.81, 7.86, 31.46], [-1.36, 6.78, 31.46], [0.27, 6.24, 29.65], [-0.81, 8.41, 29.64], [0.81, 7.86, 27.85], [-1.36, 6.78, 27.85], [0.27, 6.24, 26.05], [-0.81, 8.41, 26.05], [0.81, 7.86, 24.23], [-1.36, 6.78, 24.25], [0.21, 6.25, 22.43], [-0.81, 8.39, 22.41], [0.89, 7.84, 20.65], [-1.36, 6.78, 20.32], [3.52, 5.15, 33.23], [2.44, 7.32, 33.23], [-1.36, 1.36, 31.46], [1.9, 5.7, 31.46], [3.52, 5.15, 29.65], [2.44, 7.32, 29.64], [-1.36, 1.36, 27.85], [1.9, 5.7, 27.85], [3.52, 5.15, 26.05], [2.44, 7.32, 26.05], [-1.36, 1.36, 24.25], [1.88, 5.7, 24.22], [3.54, 5.21, 22.43], [2.46, 7.32, 22.41], [-1.36, 1.36, 20.32], [1.8, 5.71, 20.68], [-2.98, 7.32, 33.23], [1.36, 4.07, 33.23], [2.98, 3.53, 31.46], [0.81, 2.44, 31.46], [-2.98, 7.32, 29.65], [1.35, 4.07, 29.64], [2.98, 3.53, 27.85], [0.81, 2.44, 27.85], [-2.98, 7.32, 26.05], [1.35, 4.07, 26.05], [2.98, 3.54, 24.22], [0.82, 2.44, 24.22], [-2.93, 7.31, 22.43], [1.35, 4.07, 22.44], [2.99, 3.62, 20.68], [0.9, 2.43, 20.68]], "largest_force_eV_per_A": 0.033}, "run_times": ["structure search with the learned potential PET-MAD and D3 (136 atoms): 229 s on 16 vCPUs (AMD EPYC).", "r²SCAN+rVV10 relaxation of a slab in our DFT code, 5 runs (56 to 136 atoms): 38 to 489 s each on 16 vCPUs (AMD EPYC, Intel Xeon).", "r²SCAN+rVV10 single point of a slab in our DFT code, 5 runs (56 to 136 atoms): 17 to 759 s each on 16 vCPUs (AMD EPYC)."]}